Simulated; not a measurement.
{"reaction": "Ta(tBu)Cl4 → TaCl4 + tBu", "what": "Loss of tBu from (tert-butyl)tetrachlorotantalum as a radical, in the gas", "ligands": {"tBu": "tert-butyl"}, "about": "Each species is calculated as one uncharged molecule in vacuum, in its lowest form found, whatever its form in a real solid, liquid or vapour. Molecules are chosen to fill series, and some have never been made.", "series": ["Loss of X from TaCl4X as a radical, in the gas"], "method": {"program": "The DFT code, in Gaussian basis sets, with all electrons and scalar relativity (X2C).", "structures": "Shapes, conformers and spins were searched with the learned potential OrbMol-v2. The lowest few of each spin were then relaxed in PBE0-D3(BJ), which also gave the harmonic vibrations. That used x2c-TZVPPall on C and H, and the energies' basis on other atoms.", "energies": "Single points on those structures, each with a search for lower electronic states, in x2c-TZVPPall (quadruple zeta from K on) with added diffuse functions, and with no counterpoise correction. Open shells are unrestricted, and so is a singlet where that lowers it. Each species has the spin that is lowest in ωB97M-V, which is the main method. ωB97M(2) is a double hybrid. Its second-order term can fail badly for a partly filled d shell, above all in the first row.", "CCSD(T)": "On restricted Hartree–Fock orbitals, in x2c-TZVPPall, plus MP2's change on going to x2c-QZVPPall with added diffuse functions. Hf to Hg instead have cc-pwCVTZ-PP and cc-pwCVQZ-PP, with core potentials. The valence is correlated, with any shells just under it, and the rest is frozen. It isn't extrapolated to a complete basis.", "thermal_terms": "An ideal gas at 1 bar, of rigid rotors with PBE0-D3(BJ)'s unscaled harmonic vibrations. The entropy of modes under about 100 cm⁻¹ is damped by Grimme's formula. Only one conformer counts, so entropies and free energies of floppy molecules are rough. All the methods share these terms, and the spin–orbit shift.", "charges_and_bond_orders": "Intrinsic charges and spin populations come from the DFT code's own form of intrinsic atomic orbitals, and bond orders are Wiberg–Mayer indices in similar orbitals.", "spin_orbit_coupling": "Its shift is that of self-consistent two-component PBE0, in a triple-zeta basis with spin–orbit core potentials on heavy atoms. A light degenerate radical has its first-order lowering instead, and a free F, Cl or Br atom has its hydride's shift plus that lowering (an atom's from the DFT code's built-in PBE atom)."}, "check_against_measurements": "On 30 measured transition metals' bond enthalpies (nearly all to F, Cl or methyl, and none of them to Zr or Hf), ωB97M-V is off by a mean of 18 kJ/mol (4.8%), and passes the marks that were set beforehand. Its changes between like molecules are 23% off, and 47 of the 49 clear ones have the right sign. The other methods' mean errors are PBE0-D3(BJ) 3.7%, r²SCAN-D4 6.2%, ωB97M(2) 5.3%, CCSD(T) 3.8% on 25. CCSD(T)'s leaves out 1 case with a free Cu atom or opposed spins, withheld by a rule made after this check showed that such values can be far off.", "check_of_the_search": "Of 139 random reactions that were searched again, with 2.5 times the effort and other random starts, 0 of 263 species and 2 of 32 saddles came out over 4 kJ/mol lower. The largest fall in a barrier was 41 kJ/mol (13%). The reaction enthalpies moved by a mean of 0.1 kJ/mol (0.04%). That leaves out 1 whose repeat hadn't ended.", "products_less_reactants": {"enthalpy_at_298_K_kJ_per_mol": {"ωB97M-V": 170.5, "PBE0-D3(BJ)": 165.7, "r²SCAN-D4": 158.6, "ωB97M(2)": 191.6, "CCSD(T)": 187.8}, "agreement": "The 5 values agree on its sign. They span 33 kJ/mol, or 19% of ωB97M-V's.", "its_parts_kJ_per_mol": {"ωB97M-V electronic energy": 182.9, "spin–orbit shift": -2.0, "PBE0-D3(BJ) zero-point energy": -12.7, "heating to 298 K": 2.3}, "PBE0-D3(BJ)_entropy_at_298_K_J_per_mol_K": 194, "ωB97M-V_Gibbs_energy_at_1_bar_kJ_per_mol": {"298 K": 113, "500 K": 73, "700 K": 35}, "D3(BJ)_dispersion's_part_of_PBE0's_value_kJ_per_mol": 28.4}, "the_broken_bond_in_PBE0-D3(BJ)": {"ligand": "tBu", "distances_Å": {"Ta–C": 2.146}, "bond_order": 0.87, "relaxed_force_constant_N_per_m": 165, "ligand's_intrinsic_charge_e": -0.15, "ligand's_Bader_charge_e": -0.28, "electronic_energy_to_part_the_unrelaxed_fragments_kJ_per_mol": 319, "their_relaxation_afterwards_kJ_per_mol": {"the rest": -99, "the ligand": -42}}, "ceilings_on_the_rate": {"method": "A rough ceiling, as no path was searched: the equilibrium constant, times the rate at which the two products would rejoin if every collision of hard spheres 5 Å across did so, and at most kT/h. A barrier to rejoining, a change of spin or the need to line up makes the real rate lower, perhaps by powers of ten. It's the forward rate alone, in the high-pressure limit, so a small molecule at a reactor's pressure can be far slower, and a surface far faster. The rates aren't checked against measurements, and an error of 10 kJ/mol changes one 8-fold at 300 °C. The methods share their entropies, whose error can be tenfold too, and isn't in the spread.", "200 °C": {"log10_of_the_rate_per_s": {"ωB97M-V": 1.1, "PBE0-D3(BJ)": 1.6, "r²SCAN-D4": 2.4, "ωB97M(2)": -1.3, "CCSD(T)": -0.8}, "spread_across_methods_in_powers_of_ten": 3.6, "in_ωB97M-V": {"set_by": "the products' parting", "ΔH_kJ_per_mol": 168, "log10_of_the_prefactor_of_exp(−ΔH/RT)_per_s": 19.7}}, "300 °C": {"log10_of_the_rate_per_s": {"ωB97M-V": 4.3, "PBE0-D3(BJ)": 4.7, "r²SCAN-D4": 5.4, "ωB97M(2)": 2.4, "CCSD(T)": 2.7}, "spread_across_methods_in_powers_of_ten": 3.0, "in_ωB97M-V": {"set_by": "the products' parting", "ΔH_kJ_per_mol": 167, "log10_of_the_prefactor_of_exp(−ΔH/RT)_per_s": 19.5}}, "400 °C": {"log10_of_the_rate_per_s": {"ωB97M-V": 6.5, "PBE0-D3(BJ)": 6.9, "r²SCAN-D4": 7.4, "ωB97M(2)": 4.9, "CCSD(T)": 5.2}, "spread_across_methods_in_powers_of_ten": 2.6, "in_ωB97M-V": {"set_by": "the products' parting", "ΔH_kJ_per_mol": 166, "log10_of_the_prefactor_of_exp(−ΔH/RT)_per_s": 19.4}}}, "species": [{"species": "Ta(tBu)Cl4", "name": "(tert-butyl)tetrachlorotantalum", "formula": "C4H9Cl4Ta", "spin": "singlet", "starts_relaxed": {"by the learned potential": 24, "by DFT, until clearly higher": 2}, "in_PBE0-D3(BJ)": {"bonds_to_the_centre": [{"ligand": "tBu", "count": 1, "distances_Å": {"Ta–C": 2.146}, "bond_order": 0.87, "relaxed_force_constant_N_per_m": 165, "ligand's_intrinsic_charge_e": -0.15}, {"ligand": "Cl", "count": 2, "distances_Å": {"Ta–Cl": 2.32}, "bond_order": 0.93, "relaxed_force_constant_N_per_m": 211, "ligand's_intrinsic_charge_e": -0.32}, {"ligand": "Cl", "count": 2, "distances_Å": {"Ta–Cl": 2.294}, "bond_order": 1.01, "relaxed_force_constant_N_per_m": 211, "ligand's_intrinsic_charge_e": -0.29}], "angles_degrees": {"C–Ta–Cl": [93, 96, 111, 112], "Cl–Ta–Cl": [88, 89, 137, 171]}, "centre's_charge_e": {"intrinsic": 1.35, "Bader": 2.5}, "dipole_moment_D": 2.76, "highest_filled_level_eV": -8.2, "orbital_gap_eV": 5.07, "zero_point_energy_kJ_per_mol": 331.3, "entropy_at_298_K_J_per_mol_K": 501, "strongest_harmonic_infrared_bands_[cm⁻¹,km/mol]": [[360, 98], [378, 72], [396, 114], [3025, 94], [3110, 30]], "atoms_Å": "Ta 0.000 0.000 0.000; C -0.503 0.091 -2.955; C -0.993 -0.733 -1.756; C -2.500 -0.522 -1.550; C -0.743 -2.214 -2.054; H 0.568 -0.026 -3.128; H -0.722 1.153 -2.855; H -1.020 -0.278 -3.849; H -2.762 0.523 -1.392; H -2.889 -1.107 -0.715; H -3.013 -0.864 -2.456; H -1.097 -2.861 -1.252; H 0.312 -2.428 -2.223; H -1.291 -2.474 -2.967; Cl -0.780 2.166 -0.293; Cl -1.334 -0.160 1.859; Cl 0.945 -2.023 0.606; Cl 2.107 0.757 -0.489"}}, {"species": "TaCl4", "name": "tantalum tetrachloride", "formula": "Cl4Ta", "spin": "doublet", "⟨S²⟩_in_ωB97M-V": 0.752, "starts_relaxed": {"by the learned potential": 16, "by DFT, until clearly higher": 5}, "in_PBE0-D3(BJ)": {"bonds_to_the_centre": [{"ligand": "Cl", "count": 4, "distances_Å": {"Ta–Cl": 2.266}, "bond_order": 1.06, "relaxed_force_constant_N_per_m": 278, "ligand's_intrinsic_charge_e": -0.29}], "angles_degrees": {"Cl–Ta–Cl": [103, 124]}, "centre's_charge_e": {"intrinsic": 1.15, "Bader": 2.23}, "centre's_intrinsic_spin_population": 0.91, "dipole_moment_D": 0.0, "highest_filled_level_eV": -5.84, "orbital_gap_eV": 2.72, "zero_point_energy_kJ_per_mol": 12.6, "entropy_at_298_K_J_per_mol_K": 382, "strongest_harmonic_infrared_bands_[cm⁻¹,km/mol]": [[107, 7], [392, 58], [406, 204]], "atoms_Å": "Ta 0.000 0.000 0.000; Cl 0.661 -1.938 -0.971; Cl 1.082 1.975 -0.246; Cl 0.254 -0.437 2.209; Cl -1.998 0.399 -0.992"}}, {"species": "tBu", "name": "tert-butyl radical", "formula": "C4H9", "smiles": "C[C](C)C", "spin": "doublet", "⟨S²⟩_in_ωB97M-V": 0.754}], "run_times": ["search over shapes, conformers and spins, with the learned potential OrbMol-v2, 3 runs (5 to 18 atoms): 9 to 103 s each on 4 vCPUs (AMD EPYC).", "PBE0-D3(BJ) relaxations and vibrations, in the DFT code (18 atoms): 853 s on 8 vCPUs (AMD EPYC).", "single points in four functionals, with PBE0's charges and bond orders, in the DFT code (18 atoms): 211 s on 8 vCPUs (AMD EPYC).", "PBE0-D3(BJ) relaxations and vibrations, in the DFT code, 2 runs (5 to 13 atoms): 42 to 1,761 s each on 4 vCPUs (AMD EPYC).", "single points in four functionals, with PBE0's charges and bond orders, in the DFT code, 2 runs (5 to 13 atoms): 39 to 140 s each on 4 vCPUs (AMD EPYC).", "PBE0 single points without and with spin–orbit coupling, in the DFT code (18 atoms): 47 s on 8 vCPUs (AMD EPYC).", "CCSD(T) in a triple-zeta basis, and MP2 in a quadruple-zeta one, in the DFT code (18 atoms): 518 s on 32 vCPUs (AMD EPYC).", "PBE0 single points without and with spin–orbit coupling, in the DFT code, 2 runs (5 to 13 atoms): 26 to 47 s each on 4 vCPUs (AMD EPYC).", "CCSD(T) in a triple-zeta basis, and MP2 in a quadruple-zeta one, in the DFT code (5 atoms): 214 s on 16 vCPUs (AMD EPYC).", "CCSD(T) in a triple-zeta basis, and MP2 in a quadruple-zeta one, in the DFT code (13 atoms): 83 s on 8 vCPUs (AMD EPYC).", "PBE0-D3(BJ) single points of the two unrelaxed fragments, in the DFT code (5 atoms): 17 s on 8 vCPUs (AMD EPYC)."]}